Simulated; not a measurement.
{"formula": "NaWF6", "space_group": "C2/m", "property": "magnetic ground state among collinear orders", "method": {"name": "r²SCAN+U (U = 3 eV on W)", "program": "dft", "known_error": "On oxides and halides with a U in our tests, it told rightly whether a magnet has a net moment or is an antiferromagnet in 158 of 184, missed measured ordered moments by 0.3 μB on average, and gave an order to 10 of 11 that really have none. Its competing phases and elements may have used any of our builds. Put on one zero, their energies agreed within 0.13 meV per atom in nine of ten, but about one magnetic run in fifty ended in another state."}, "notes": ["The moments are spins alone, and a site's is that within a sphere whose radius is about 0.4 of its atom's shortest bond. That holds only a third to three quarters of a 4d or 5d ion's spin.", "The values with spin–orbit coupling rest on a further run, with no atom moved and the spins started along c. All the others leave it out.", "The gap in r²SCAN+U may be too narrow, but a U on Mo or W can also open a gap in a crystal that is really a metal.", "The magnetic orders were compared without spin–orbit coupling, which is strong on W, and can change which is lowest.", "A U can give moments to a compound with one d electron that really has none, as it does the metal SrVO₃, and VO₂, whose ions really pair.", "With a U, an order of the d orbitals can distort a crystal far more than it really does."], "caution": "Some of these results are doubtful; see the notes after them.", "values": {"magnetic_order": "ferromagnetic", "kind_of_order_is_decided_in_this_method": false, "net_moment_μB_per_formula_unit": 1.0, "magnetisation_T": 0.086, "site_moments_μB": {"W": 0.45}, "with_spin_orbit": {"sizes_of_spin_moments_μB": {"W": 0.41}, "net_spin_moment_μB_per_formula_unit": 0.92}, "without_it_on_the_same_k_points": {"sizes_of_spin_moments_μB": {"W": 0.45}, "net_spin_moment_μB_per_formula_unit": 1.0}}, "structure": {"cell": {"a": 9.595, "b": 6, "c": 5.571, "beta": 122.66}, "sites": [["Na", "2a", 0, 0, 0], ["W", "2d", 0, 0.5, 0.5], ["F", "4i", 0.2698, 0, 0.362], ["F", "8j", 0.0479, 0.2701, 0.7679]], "relaxed_in": "r²SCAN+U (U = 3 eV on W)", "starting_structure": "a calculated one, made by putting other elements into a structure from the Materials Project or the Crystallography Open Database and relaxing it with the learned potential PET-OMat"}, "ground_state": {"method": "r²SCAN+U", "program": "dft", "energy_above_hull_meV_per_atom": 0}, "notes_on_the_results": {"notes": ["The lowest orders that were compared lie within 1 meV per magnetic atom of each other, so in this method the crystal would order only below about 10 K, if at all, unless other pairs of spins couple more strongly.", "The crystal's relaxation moved far from the starting structure.", "The crystal's relaxation began in space group Fm-3m with 8 atoms in the primitive cell, and didn't keep that symmetry.", "The magnetic order is undecided, since the lowest states are too close to rank with confidence. One of them has opposed spins and no net moment, and the values are for another.", "This is the lowest state found from ten collinear starts. With the full k-points, and relaxed only where that promised a gain, the best other state, in which the share of W–W pairs that are opposed is all at 5.57 Å and half at 5.66 Å, lies within 0.1 meV per W of it.", "The electrons with a U may settle in several states, and this is the lowest that a search found in this cell. The orbitals with a U have less symmetry than the starting structure, and the atoms were free to follow. A run that starts from free atoms' orbitals, with high parallel spins, ends instead in a metal. That lies 80 meV per atom above the lowest state that a search of the orbitals finds, with both on a starting guess that a learned potential had relaxed and DFT hadn't."]}}